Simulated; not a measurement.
{"formula": "Zn3Al2Te6", "space_group": "R3", "property": "Pockels effect", "method": {"name": "r²SCAN perturbation theory for χ⁽²⁾, the Raman tensors and the Born charges, and r²SCAN+rVV10 finite displacements for the vibrations at Γ, in a clamped cell at 0 K and at low optical frequency", "program": "The DFT code, with our own scripts for combining those by Veithen, Gonze and Ghosez's formula", "known_error": "In our tests on ten bulk crystals with gaps over 1.5 eV in r²SCAN, a main entry was typically 16% from the measured one and 0.6 to 1.3 times it, but three or four times off against films of AlN and GaN, and other entries were rougher."}, "notes": ["r is in Voigt's notation, with x along a and z along c. Symmetry gives the entries that aren't listed, and all change sign in the inverted crystal.", "Each largest value is over all polarisations of the light and directions of the field. The field's sense, which isn't given, is the one that makes r positive, and its parts' signs follow that.", "A field E changes the refractive index n by −n³rE/2.", "The values leave out spin–orbit coupling.", "The remaining notes are on the crystal's structure and ground state.", "The gap in r²SCAN+rVV10 is typically 20 to 30% too narrow, by our tests.", "With spin–orbit coupling a gap in r²SCAN+rVV10 is usually too narrow, so it needn't be nearer the real one than the gap without."], "structure": {"cell": {"a": 7.369, "c": 20.896}, "sites": [["Zn", "9b", 0.0055, 0.3155, 0], ["Al", "3a", 0, 0, 0.1639], ["Al", "3a", 0, 0, 0.4994], ["Te", "3a", 0, 0, 0.2908], ["Te", "3a", 0, 0, 0.6264], ["Te", "3a", 0, 0, 0.9464], ["Te", "9b", 0.0126, 0.3449, 0.4595]], "relaxed_in": "r²SCAN+rVV10", "starting_structure": "a calculated one, made by putting other elements into a structure from the Materials Project or the Crystallography Open Database and relaxing it with the learned potential PET-OMat"}, "values": {"largest_r_pm_per_V": 3.88, "largest_n3r_pm_per_V": 80.2, "largest_n3r_over_the_permittivity_along_the_field_pm_per_V": 7.78, "of_the_largest_r": {"light_polarised": "along c", "field": "along c", "electrons_part_pm_per_V": 3.49, "ions_part_pm_per_V": 0.39, "clamped_permittivity_along_the_field": 10.3, "vibrations_that_give_most": [{"frequency_cm-1": 100, "part_pm_per_V": 0.52, "kinetic_energy": "89% on Te and 10% on Zn"}, {"frequency_cm-1": 166, "part_pm_per_V": -0.36, "kinetic_energy": "73% on Zn and 27% on Te"}, {"frequency_cm-1": 62, "part_pm_per_V": 0.32, "kinetic_energy": "82% on Te and 14% on Zn"}]}, "r_pm_per_V": {"r33": -3.88, "r51": 1.53, "r13": 1.44, "r11": 0.48, "r41": 0.15, "r22": -0.05}, "electrons_parts_pm_per_V": {"r33": -3.49, "r51": 1.22, "r13": 1.26, "r11": 0.3, "r41": 0.0, "r22": 0.01}, "ions_parts_pm_per_V": {"r33": -0.39, "r51": 0.31, "r13": 0.18, "r11": 0.18, "r41": 0.15, "r22": -0.06}, "refractive_indices_for_light_polarised": {"across c": 2.703, "along c": 2.744}}, "ground_state": {"method": "r²SCAN+rVV10", "program": "dft", "energy_above_hull_meV_per_atom": 19, "magnetic_order": "none"}, "notes_on_the_results": {"notes": ["The electrons' response keeps r²SCAN's own gap, which is about 2.2 eV on its k-mesh, though a mesh can miss the band edges. The cell is clamped, as above its acoustic resonances, so the part that a piezoelectric strain adds is left out.", "The product n³r is largest for about the same light and field as r.", "The ratio of n³r to the clamped permittivity along the field is largest for about the same light and field as r."]}, "run_times": {"this_property": ["r²SCAN DFPT Raman tensors and χ⁽²⁾ with their ground state (11 atoms, 3×3×3 k-mesh, 6×6×6 k-mesh for the density and further k-points of its own for the field's response): 11 min on 16 vCPUs (AMD EPYC).", "r²SCAN+rVV10 finite-difference Γ-point phonons with their ground state (11 atoms, 4×4×4 k-mesh): 1.8 min on 16 vCPUs (AMD EPYC).", "r²SCAN DFPT permittivity and Born charges with their ground state (11 atoms, 4×4×4 k-mesh, further k-points of its own for the field's response): 49 s on 16 vCPUs (AMD EPYC).", "Together these used 3.6 vCPU-hours."]}}